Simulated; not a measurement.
{"formula": "C10H20CaN2O8S2", "space_group": "P-1", "property": "relaxed structure and formation energy", "method": {"name": "r²SCAN+rVV10", "program": "dft", "known_error": "On molecular and organic crystals with hydrogen in our tests, none with a Hubbard U, it put 14 formation energies 0.1 eV per atom below their measured enthalpies, and made volumes 5% too small, on average. Its competing phases and elements may have used any of our builds. Put on one zero, their energies agreed within 0.13 meV per atom in nine of ten, but about one magnetic run in fifty ended in another state."}, "notes": ["The hull is built from a list of measured and predicted phases of these elements, in the same method. Most of those were relaxed by a learned potential and then loosely by DFT, which in a few left the potential's cell as it was.", "The formation energy leaves out zero-point energy, which matters with so much hydrogen, and in our tests those of compounds rich in N–H bonds lay 0.06 to 0.19 eV per atom below their measured enthalpies.", "An organic compound can lie far above the hull and still keep, since its bonds change only over high barriers.", "The groups are judged by their atoms' distances, and leave out bonds to metals.", "A label such as C1 counts that element's sites, in the structure's order.", "The formation energy is relative to fcc Ca, graphite, O₂ molecules, N₂ molecules, H₂ molecules and orthorhombic S₈.", "Our list of phases has no other structure of this formula, so none was compared.", "The gap in r²SCAN+rVV10 is typically 20 to 30% too narrow, by our tests."], "structure": {"cell": {"a": 5.472, "b": 7.818, "c": 9.572, "alpha": 72.01, "beta": 84.53, "gamma": 91.06}, "sites": [["Ca", "1a", 0, 0, 0], ["C", "2i", 0.058, 0.5716, 0.1871], ["C", "2i", 0.2073, 0.598, 0.5902], ["C", "2i", 0.2098, 0.7804, 0.4721], ["C", "2i", 0.2825, 0.5694, 0.0859], ["C", "2i", 0.4556, 0.82, 0.3773], ["O", "2i", 0.0767, 0.2974, 0.8369], ["O", "2i", 0.2623, 0.9321, 0.8172], ["O", "2i", 0.3211, 0.0241, 0.1279], ["O", "2i", 0.3928, 0.1645, 0.3152], ["N", "2i", 0.0099, 0.4254, 0.3046], ["H", "2i", 0.0593, 0.7848, 0.4036], ["H", "2i", 0.1196, 0.3196, 0.3125], ["H", "2i", 0.1824, 0.8841, 0.5262], ["H", "2i", 0.2086, 0.4888, 0.5409], ["H", "2i", 0.2309, 0.5944, 0.9742], ["H", "2i", 0.3715, 0.5898, 0.6484], ["H", "2i", 0.371, 0.4422, 0.1211], ["H", "2i", 0.4122, 0.6797, 0.0812], ["H", "2i", 0.3961, 0.1782, 0.5545], ["H", "2i", 0.4954, 0.7239, 0.3171], ["S", "2i", 0.4772, 0.0355, 0.2413]], "relaxed_in": "r²SCAN+rVV10", "before_relaxation": {"source": "a measured one from the Crystallography Open Database", "space_group": "P-1", "cell": {"a": 5.537, "b": 8.149, "c": 9.758, "alpha": 69.16, "beta": 84.3, "gamma": 89.33}, "sites": [["Ca", "1a", 0, 0, 0], ["C", "2i", 0.0642, 0.5702, 0.1874], ["C", "2i", 0.2058, 0.6042, 0.5958], ["C", "2i", 0.2057, 0.783, 0.4756], ["C", "2i", 0.2877, 0.5703, 0.0886], ["C", "2i", 0.4499, 0.8225, 0.3819], ["O", "2i", 0.0618, 0.298, 0.8352], ["O", "2i", 0.28, 0.9457, 0.8244], ["O", "2i", 0.3045, 0.023, 0.1341], ["O", "2i", 0.3952, 0.1581, 0.3061], ["N", "2i", 0.0101, 0.4223, 0.3006], ["H", "2i", 0.0776, 0.786, 0.4138], ["H", "2i", 0.1087, 0.337, 0.3134], ["H", "2i", 0.1742, 0.8719, 0.5193], ["H", "2i", 0.2108, 0.5138, 0.5524], ["H", "2i", 0.2469, 0.5998, 0.9895], ["H", "2i", 0.3493, 0.5946, 0.6474], ["H", "2i", 0.3566, 0.4558, 0.1209], ["H", "2i", 0.4034, 0.6553, 0.092], ["H", "2i", 0.4231, 0.1835, 0.555], ["H", "2i", 0.4796, 0.7327, 0.3388], ["S", "2i", 0.467, 0.0305, 0.2392]]}}, "values": {"formation_energy_eV_per_atom": -0.663, "energy_above_hull_meV_per_atom": 114, "cohesive_energy_eV_per_atom": 4.49, "band_gap_eV": 5.59, "gap_is_direct": true, "least_direct_gap_eV": 5.59, "density_g_per_cm3": 1.72, "volume_Å3_per_atom": 9.01, "magnetic_order": "none", "covalent_groups_of_non_metals_per_formula_unit": {"C5H10NO4S": 2}, "dimensions_of_bonding": 2, "is_polar": false, "nearest_neighbours_Å": {"N–H": 1.02, "C–H": 1.09, "C–O": 1.25, "O–S": 1.46, "Ca–O": 2.27}, "neighbours": {"Ca": "6 O (2 at 2.27, 2 at 2.35 and 2 at 2.37 Å) [CaO₆ octahedron, angles 82 to 98°]", "C1": "1 O at 1.25 Å, 1 N at 1.33 Å (O–C–N 122°) and 1 C at 1.49 Å", "C2": "2 H at 1.09 Å (108° apart), 1 N at 1.45 Å and 1 C at 1.52 Å (N–C–C 110°)", "C3": "2 H at 1.09 and 1.10 Å (108° apart) and 2 C at 1.52 Å (C–C–C 110°)", "C4": "3 H at 1.09 Å and 1 C at 1.49 Å", "C5": "2 H at 1.09 Å (109° apart), 1 C at 1.52 Å and 1 S at 1.78 Å (C–C–S 113°)", "O1": "1 C at 1.25 Å and 1 Ca at 2.37 Å", "O2 and O3": "1 S at 1.47 Å and 1 Ca at 2.27 to 2.35 Å", "O4": "1 S at 1.46 Å", "N": "1 H at 1.02 Å and 2 C at 1.33 and 1.45 Å (C–N–C 123°)", "H1, H3, H4, H5, H6, H7, H8, H9 and H10": "1 C at 1.09 to 1.10 Å", "H2": "1 N at 1.02 Å, facing 1 O at 1.94 Å (N–H···O 166°)", "S": "3 O (1 at 1.46 and 2 at 1.47 Å) and 1 C at 1.78 Å"}, "lowest_mixture_of_other_formulas": [{"formula": "CaCO3·6H2O", "space_group": "C2/c", "share_of_atoms": 0.357, "formation_energy_eV_per_atom": -1.38, "structure_is_from": "the Materials Project"}, {"formula": "C", "share_of_atoms": 0.217}, {"formula": "(NH4)2S", "space_group": "Fm-3m", "share_of_atoms": 0.213, "formation_energy_eV_per_atom": -0.377, "structure_is_from": "OQMD"}, {"formula": "H2O", "space_group": "R-3", "share_of_atoms": 0.14, "formation_energy_eV_per_atom": -1.067, "structure_is_from": "the Materials Project"}, {"formula": "(NH4)2S5", "space_group": "P2_1/c", "share_of_atoms": 0.058, "formation_energy_eV_per_atom": -0.3, "structure_is_from": "the Materials Project"}, {"formula": "CaS", "space_group": "Fm-3m", "share_of_atoms": 0.015, "formation_energy_eV_per_atom": -2.485, "structure_is_from": "the Materials Project"}], "energy_above_that_mixture_meV_per_atom": 114}, "measured": ["Measured at an unlisted temperature: a = 5.537 Å, b = 8.149 Å, c = 9.758 Å, α = 69.16°, β = 84.30° and γ = 89.33° (Maccaroni et al., Acta Crystallographica E, 2011; COD 2233046). The relaxed volume is 5.4% smaller. In the measured cell, the relaxed fractional coordinates put every atom but H within 0.19 Å of its measured place, and every H within 0.27 Å. A measured place of H is often rough, above all where it was found with X-rays, which hardly see H and put it too near the atom that it is bonded to.", "Measured: volume 9.52 Å³/atom (293 K, diffraction)."], "notes_on_the_results": {"notes": ["DFT reaches this structure both by itself and after a learned potential has taken the relaxation's first steps. No distortion of lower symmetry was looked for, except any that an order of spins or orbitals brings, so the crystal may be unstable against one.", "Its volume ends 5% smaller than in the measured structure from which it began. The calculation leaves out thermal and zero-point expansion.", "Through its 6 O, Ca shares corners with 4 S. Through its 3 O, S shares corners with 2 Ca. That count leaves out C and N.", "The strongest bonds, judged by their lengths, form layers, and the shortest contact between those is O–H at 1.94 Å. Between atoms other than H it is O–N at 2.94 Å.", "No moments survive from a start with parallel spins.", "The band gap is direct, at the zone-boundary point k = (0, 0.5, 0). The conduction bands are as low at a point near k = (0.33, −0.4, 0.08), to within 0.01 eV. Here k is in the reciprocal axes of the conventional cell."]}, "run_times": {"relaxation_and_ground_state": ["The learned potential PET-MAD, first guess at the structure, which DFT may not use (43 atoms): 15 s on 4 vCPUs (Intel Xeon).", "r²SCAN+rVV10 single point, 2 runs (43 atoms, 24 k-points, spin-polarised): 10 to 12 s each on 16 vCPUs (AMD EPYC).", "r²SCAN+rVV10 relaxation, 4 runs (43 atoms): from 15 s (20 k-points, 5 steps) to 29 s (24 k-points, 16 steps) on 16 vCPUs, summing to 90 s.", "r²SCAN+rVV10 single point with band energies, 3 runs (43 atoms, 30 k-points): from 8 s (bands at 15 k-points) to 24 s (bands at 114 k-points) on 16 vCPUs (AMD EPYC), summing to 46 s.", "Together these used 43 vCPU-minutes."]}}